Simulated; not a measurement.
{"formula": "La2RhAuC", "space_group": "P4/mmm", "property": "plasma frequency and Fermi velocity", "method": {"name": "r²SCAN", "program": "The DFT code and BoltzTraP2 26.3.1", "known_error": "In our tests on 28 metals, its plasma frequencies missed the measured ones by 13% in the median and were mostly too high, most of all in the magnets Fe and FeSn, at 1.7 and 2.6 times the measured."}, "notes": ["BoltzTraP2 interpolated the bands from 441 irreducible k-points. The sums over the Fermi surface are at 300 K, without spin–orbit coupling. The plasma frequency is Drude's, unscreened. All electrons are taken to have one mean free path λ, which isn't calculated. Correlations that make electrons heavier are left out."], "structure": {"cell": {"a": 5.357, "c": 3.87}, "sites": [["La", "2e", 0, 0.5, 0.5], ["Rh", "1a", 0, 0, 0], ["Au", "1c", 0.5, 0.5, 0], ["C", "1b", 0, 0, 0.5]], "relaxed_in": "r²SCAN", "starting_structure": "a calculated one from the Alexandria database"}, "values": {"plasma_frequency_eV": 4.12, "rms_fermi_velocity_1e5_m_per_s": 5.92, "resistivity_times_mean_free_path_1e-16_ohm_m2": 17.9, "lowest_plasma_frequency_eV": 4.05, "highest_plasma_frequency_eV": 4.24, "resistivity_times_mean_free_path_along_best_axis_1e-16_ohm_m2": 16.8, "resistivity_times_mean_free_path_along_worst_axis_1e-16_ohm_m2": 18.5}, "ground_state": {"method": "r²SCAN", "program": "dft", "energy_above_hull_meV_per_atom": 67, "magnetic_order": "none"}, "notes_on_the_results": {"notes": ["The plasma frequency is 4.05 eV in the ab plane and 4.24 along c, with a root mean square of 4.12. On their own k-mesh, these sums have 0.41 states per eV and atom at the Fermi level.", "The resistivity times λ is 18.5 × 10⁻¹⁶ Ω m² in the ab plane and 16.8 along c, with a harmonic mean of 17.9."]}, "run_times": {"this_property": ["r²SCAN single point with band energies, 4 runs (5 atoms, 384 k-points): from 11 s (bands at 80 k-points) to 31 s (bands at 320 k-points) on 4 vCPUs (Intel Xeon), summing to 97 s.", "r²SCAN single point with band energies (5 atoms, 384 k-points, bands at 441 k-points): 6 s on 16 vCPUs (AMD EPYC).", "BoltzTraP2, band interpolation and Boltzmann transport, 3 runs (5 atoms, 4 bands): from 5 s (441 irreducible k-points) to 6 s (180 irreducible k-points) on 4 vCPUs (AMD EPYC), summing to 17 s.", "Together these used 9.2 vCPU-minutes."]}}